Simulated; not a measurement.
{"material": "amorphous Ti₅₇Te₄₃ oxide", "family": "optical oxide films and glasses", "design": {"base": "Ti", "second": "Te", "second_percent": 43, "third": null, "third_percent": 0, "fourth": null, "fourth_percent": 0}, "nominal_atomic_percent": {"O": 66.67, "Te": 14.33, "Ti": 19.0}, "method": "One cell of this glass, which learned potentials quenched from the melt and DFT then relaxed. One cell's values scatter about the glass's. Springs kept the hot anions from pairing. So fast a quench leaves more disorder than a real glass has, and the composition may really crystallise or unmix. VASP then calculated the cells in r²SCAN+rVV10 at one k-point, without spin. A cell counts as relaxed if no force is over 0.15 eV/Å. A learned potential proposes how the ions follow a strain or a field, and directions in which it slides are pinned. That can leave one cell's modulus a fifth too high. The moduli are Voigt's averages, an upper bound. Neighbours are counted within 1.32 times the cation's usual distance to its three nearest anions, and their means are over the cations. The mean bond length averages each kind of bond's median. The formation energy is from the elements' crystals and molecules, whose runs had their own cutoff and k-meshes, with no correction. The electrons' responses are plain r²SCAN's. The spectrum is of independent electrons on a finer mesh, with the empty bands raised by HSE06's shift. Tauc's line is fitted where α is 30,000 to 200,000 per cm, and no gap is given where it ends well below the cells' lowest transitions. The index is at 633 nm, from ε∞ in a finite field, with that spectrum's dispersion.", "check_against_measurements": {"summary": "Against measurements on dense films and bulk glasses of oxides and oxynitrides, this method's mean error, and its root-mean-square error in a change, were: density 1% low and 5% (45 cases); Young's modulus 18% low and 21% (29 cases); index 1% high and 3% (34 cases); dielectric constant κ 3% low and 37% (76 cases); Tauc gap 13% low and 23% (31 cases, and 1 with no value). Over amorphous materials of all sorts, they were 1% high and 2% for 50 bond lengths, and 1% high and 13% for 53 coordination numbers. No formation energy or thermal conductivity was compared.", "properties": {"density": {"bar": "met", "least_change_taken_as_resolved": "12%"}, "Young's modulus": {"bar": "missed, with an error in a change of 21% (23% among films), against a bar of 11% and 64% for predicting no change", "least_change_taken_as_resolved": "26%"}, "refractive index": {"bar": "missed, with an error in a change of 4.1% among films, against a bar of 3.5% and 19% for predicting no change", "least_change_taken_as_resolved": "7%"}, "dielectric constant κ": {"bar": "missed, with an error in a change of 37% (45% among films), against a bar of 15% and 90% for predicting no change", "least_change_taken_as_resolved": "57%"}, "Tauc gap": {"bar": "missed, with an error in a change of 23%, against a bar of 9% and 39% for predicting no change", "least_change_taken_as_resolved": "26%"}, "mean bond length": {"bar": "missed, with an error in a change of 2.7% among films, against a bar of 2% and 22% for predicting no change", "least_change_taken_as_resolved": "4%"}, "mean coordination number": {"bar": "missed, with an error in a change of 13% (15% among films), against a bar of 10% and 69% for predicting no change", "least_change_taken_as_resolved": "17%"}}}, "atoms_in_the_cell": {"O": 66, "Te": 14, "Ti": 19}, "density_g_per_cm3": 4.773, "youngs_modulus_gpa": 70.615, "mean_coordination": 4.939, "mean_bond_length_angstrom": 1.942, "formation_energy_ev_per_atom": -2.359, "static_dielectric_constant": 25.423, "refractive_index": 2.311, "tauc_gap_ev": 3.634, "bulk_modulus_gpa": 46.238, "shear_modulus_gpa": 28.349, "electronic_dielectric_constant": 5.014, "hse06_gap_between_levels_at_gamma_ev": 3.724, "failures": [], "structure_from_the_learned_potential": {"cubic_cell_side_angstrom": 10.805, "positions_angstrom": {"O": [[0.021, 2.822, 7.617], [4.017, 3.793, 7.898], [10.582, 10.49, 0.981], [4.726, 1.529, 9.429], [7.341, 6.993, 4.5], [3.2, 9.947, 6.672], [2.977, 10.34, 9.721], [7.371, 4.49, 0.492], [1.359, 1.618, 10.215], [10.643, 10.575, 9.0], [5.866, 10.389, 7.31], [2.84, 2.551, 1.324], [2.894, 6.449, 9.858], [8.974, 2.556, 5.291], [0.501, 5.652, 7.506], [2.326, 8.122, 5.263], [3.116, 3.933, 3.547], [2.001, 3.201, 5.802], [0.168, 2.553, 1.811], [4.122, 1.569, 6.512], [6.821, 4.87, 6.525], [1.876, 7.928, 7.939], [5.595, 3.003, 4.482], [0.628, 9.589, 3.737], [8.232, 2.402, 2.086], [7.739, 4.361, 3.848], [3.99, 8.524, 0.586], [0.108, 9.365, 6.546], [10.591, 6.288, 10.703], [7.073, 1.298, 4.503], [9.484, 0.434, 3.294], [1.835, 7.589, 2.041], [8.524, 1.051, 10.453], [2.964, 10.674, 4.324], [5.911, 9.902, 9.998], [6.891, 7.269, 7.55], [1.287, 8.749, 10.596], [8.062, 6.91, 0.074], [2.232, 10.602, 1.676], [5.503, 3.837, 2.155], [10.543, 7.057, 5.643], [4.349, 6.241, 6.799], [6.021, 1.818, 0.813], [8.818, 5.149, 8.802], [9.6, 4.995, 1.806], [10.191, 3.671, 10.381], [5.196, 5.684, 4.379], [5.821, 8.421, 2.738], [4.265, 4.168, 10.746], [7.578, 9.615, 4.893], [1.687, 4.085, 9.442], [2.293, 5.669, 5.416], [5.597, 5.895, 9.278], [4.461, 1.177, 2.858], [4.372, 8.36, 8.473], [10.169, 7.918, 1.774], [6.749, 2.175, 6.951], [1.764, 4.881, 1.237], [5.075, 8.353, 5.727], [0.453, 5.779, 3.498], [8.216, 9.447, 0.911], [7.012, 0.167, 2.328], [8.126, 9.499, 8.682], [4.211, 6.132, 1.949], [6.466, 3.534, 9.01], [0.908, 0.813, 5.863]], "Te": [[9.376, 8.245, 10.777], [3.718, 4.285, 5.34], [8.769, 0.568, 5.032], [1.69, 1.897, 7.152], [4.696, 10.692, 5.713], [9.623, 3.388, 2.918], [6.447, 5.407, 2.907], [0.418, 5.27, 5.361], [8.867, 0.433, 8.727], [2.543, 1.242, 2.93], [4.554, 0.156, 10.754], [3.852, 7.939, 2.382], [7.604, 8.542, 3.354], [10.799, 7.717, 7.482]], "Ti": [[8.591, 0.414, 1.497], [1.153, 3.15, 0.3], [0.781, 9.231, 2.041], [7.144, 3.15, 5.459], [8.981, 5.171, 10.768], [6.009, 3.41, 0.019], [3.423, 7.882, 6.686], [5.211, 2.392, 7.921], [1.081, 10.651, 10.383], [7.054, 5.336, 8.279], [3.97, 5.159, 9.206], [6.149, 1.863, 2.831], [3.463, 4.306, 1.778], [0.502, 6.211, 1.725], [6.133, 8.995, 8.376], [0.073, 4.288, 8.718], [6.004, 6.787, 5.941], [1.541, 9.77, 5.358], [2.887, 8.239, 9.786]]}}, "structure_relaxed_by_dft": {"cubic_cell_side_angstrom": 10.928, "positions_angstrom": {"O": [[0.109, 2.887, 7.689], [4.081, 3.845, 7.985], [10.789, 10.582, 0.982], [4.75, 1.493, 9.457], [7.377, 7.056, 4.651], [3.279, 10.072, 6.745], [3.016, 10.449, 9.86], [7.485, 4.591, 0.507], [1.304, 1.602, 10.377], [10.727, 10.659, 9.106], [5.962, 10.48, 7.389], [2.834, 2.626, 1.307], [2.937, 6.535, 9.949], [9.005, 2.524, 5.306], [0.551, 5.739, 7.615], [2.371, 8.235, 5.368], [3.152, 3.949, 3.564], [2.069, 3.181, 5.835], [0.128, 2.607, 1.793], [4.2, 1.575, 6.613], [6.876, 4.909, 6.621], [1.93, 8.028, 8.042], [5.622, 3.043, 4.533], [0.695, 9.763, 3.788], [8.32, 2.475, 2.067], [7.77, 4.401, 3.892], [4.041, 8.56, 0.596], [0.187, 9.431, 6.618], [10.71, 6.409, 10.886], [7.103, 1.321, 4.484], [9.524, 0.433, 3.277], [1.881, 7.678, 2.089], [8.642, 0.985, 10.576], [3.011, 10.855, 4.397], [5.945, 10.023, 10.098], [6.904, 7.324, 7.676], [1.333, 8.843, 10.709], [8.206, 7.007, 0.183], [2.333, 10.681, 1.752], [5.553, 3.905, 2.19], [10.732, 7.133, 5.742], [4.353, 6.344, 6.884], [6.024, 1.957, 0.77], [8.867, 5.257, 8.933], [9.739, 5.027, 1.787], [10.345, 3.79, 10.447], [5.233, 5.731, 4.459], [5.951, 8.413, 2.706], [4.303, 4.246, 10.89], [7.602, 9.747, 4.758], [1.761, 4.101, 9.565], [2.315, 5.7, 5.409], [5.625, 5.907, 9.373], [4.498, 1.221, 2.837], [4.429, 8.471, 8.585], [10.356, 8.038, 1.827], [6.783, 2.224, 6.993], [1.767, 4.952, 1.267], [5.15, 8.436, 5.827], [0.397, 5.857, 3.55], [8.369, 9.541, 1.059], [7.007, 0.3, 2.221], [8.193, 9.586, 8.832], [4.239, 6.184, 2.004], [6.532, 3.557, 9.133], [0.961, 0.801, 6.003]], "Te": [[9.508, 8.349, 0.068], [3.724, 4.303, 5.347], [8.783, 0.563, 5.004], [1.748, 1.931, 7.23], [4.774, 10.839, 5.833], [9.711, 3.44, 2.891], [6.463, 5.447, 2.986], [0.442, 5.357, 5.395], [8.949, 0.379, 8.846], [2.605, 1.208, 2.982], [4.597, 0.184, 10.813], [3.914, 7.994, 2.39], [7.698, 8.475, 3.404], [0.067, 7.795, 7.578]], "Ti": [[8.625, 0.426, 1.528], [1.152, 3.156, 0.309], [0.851, 9.363, 2.092], [7.194, 3.167, 5.481], [9.083, 5.271, 10.876], [6.088, 3.559, 0.019], [3.494, 8.002, 6.787], [5.283, 2.456, 8.017], [1.069, 10.735, 10.47], [7.113, 5.392, 8.364], [3.985, 5.195, 9.318], [6.176, 1.939, 2.801], [3.465, 4.34, 1.773], [0.524, 6.29, 1.754], [6.188, 9.087, 8.487], [0.166, 4.342, 8.815], [6.018, 6.845, 6.049], [1.585, 9.89, 5.436], [2.949, 8.326, 9.928]]}}, "run_times": ["melt and quench on the learned potential PET-MAD-S 1.6 (with VASP's single points, to correct its pressure), 6 runs (99 to 102 atoms): 7,554 to 10,358 s each on 4 vCPUs (AMD EPYC).", "r²SCAN+rVV10 relaxation in VASP, 6 runs (99 to 102 atoms): 676 to 5,525 s each on 16 vCPUs (AMD EPYC, Intel Xeon).", "r²SCAN response to a field in VASP, 4 runs (99 to 102 atoms): 1,307 to 2,439 s each on 16 vCPUs (AMD EPYC).", "r²SCAN+rVV10 force constants in VASP, 4 runs (99 to 102 atoms): 545 to 670 s each on 16 vCPUs (AMD EPYC, Intel Xeon).", "r²SCAN+rVV10 elastic constants in VASP, 6 runs (99 to 102 atoms): 973 to 2,402 s each on 16 vCPUs (AMD EPYC, Intel Xeon).", "HSE06 levels in VASP, 4 runs (99 to 102 atoms): 204 to 359 s each on 16 vCPUs (AMD EPYC, Intel Xeon).", "r²SCAN optical spectrum in VASP, 4 runs (99 to 102 atoms): 492 to 921 s each on 16 vCPUs (AMD EPYC)."]}